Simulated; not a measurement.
{"formula": "ZrNi2Al3", "space_group": "P6/mmm", "property": "Bader charges", "method": {"name": "r²SCAN, with Bader's analysis of the density", "program": "our DFT code", "known_error": "In our tests on over 100 crystals, our DFT code's and VASP's mean charges of an element differed by 0.01 e in the median, and by about 0.3 e at most, in perchlorates, where our DFT code's match a calculation with all the electrons."}, "notes": ["A Bader charge is not an oxidation state: in a salt it's usually smaller, and in an alloy it also counts how the atoms share the space.", "Our own script averages the atoms' charges, and gives any maximum of the density on a bond between two like atoms of a non-metal or metalloid to those atoms.", "Electrons between the atoms, as in an electride, count as an atom's unless the density has a maximum there."], "values": {"mean_charges_e": {"Zr": 1.58, "Ni": -2.93, "Al": 1.43}, "mean_basin_volumes_Å3": {"Zr": 15.4, "Ni": 23.2, "Al": 8.5}}, "structure": {"cell": {"a": 5.085, "c": 3.905}, "sites": [["Zr", "1a", 0, 0, 0], ["Ni", "2c", "1/3", "2/3", 0], ["Al", "3g", 0.5, 0, 0.5]], "relaxed_in": "r²SCAN", "starting_structure": "a calculated one from the Alexandria database"}, "ground_state": {"method": "r²SCAN", "program": "our DFT code", "energy_above_hull_meV_per_atom": 56, "magnetic_order": "none"}, "run_times": {"this_property": ["Our DFT code, r²SCAN single point with Bader charges (6 atoms, 1,300 k-points): 34 s on 4 vCPUs (AMD EPYC)."]}}